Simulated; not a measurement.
{"formula": "Cu2SbBr6", "space_group": "C2/m", "property": "band gap", "method": {"name": "HSE06, without phonons or spin–orbit coupling", "program": "dft", "known_error": "In our tests HSE06 and r²SCAN disagreed on which magnets are half-metals, as on Co₂MnSi and Co₂FeSi, and we have no test of one spin's gap against measurement."}, "notes": ["HSE06 exaggerates a metal's splitting of the spins, and can make a half-metal of one that really has no such gap, or no moments.", "The calculation keeps the crystal's symmetry, so it could miss a gap that needs orbitals or charges to order, or atoms to pair.", "The remaining notes are on the crystal's structure and ground state.", "r²SCAN binds monovalent Cu in halides too weakly against divalent Cu and the metal, by 0.3 to 0.5 eV for each Cu atom in our tests against measurement. So it makes the real CuCl, CuBr and CuI unstable, and halides with less Cu too stable.", "Without a U, r²SCAN+rVV10 can turn an insulating oxide or halide with moments into a metal.", "r²SCAN+rVV10 can give a metal moments that are too large, or that the real one lacks, and can choose the wrong order."], "caution": "The crystal's structure or ground state is in some doubt; see the notes after the results.", "values": {"band_gap_eV": 0.0, "gap_of_one_spin_eV": 2.68, "sizes_of_the_largest_moments_within_atomic_spheres_μB": {"Cu": 0.3, "Br": 0.1}}, "structure": {"cell": {"a": 14.796, "b": 3.907, "c": 9.159, "beta": 98.12}, "sites": [["Cu", "4i", 0.1977, 0, 0.3883], ["Sb", "2a", 0, 0, 0], ["Br", "4i", 0.039, 0, 0.3082], ["Br", "4i", 0.2132, 0, 0.6592], ["Br", "4i", 0.3652, 0, 0.0207]], "relaxed_in": "r²SCAN+rVV10", "starting_structure": "a calculated one from the Alexandria database"}, "ground_state": {"method": "r²SCAN+rVV10", "program": "dft", "energy_above_hull_meV_per_atom": 51, "band_gap_eV": 0.0, "band_gap_with_spin_orbit_eV": 0.0, "magnetic_order": "ferromagnetic", "kind_of_order_is_decided_in_this_method": false}, "notes_on_the_results": {"notes": ["The bands touch, cross or nearly do, so any gap is under 0.05 eV.", "The band edges aren't followed once the gap has closed, so how far the bands overlap or have crossed is unknown.", "It is a half-metal in HSE06: the majority spin has a gap of 2.68 eV, with the Fermi level about 0.3 eV above the gap's lower edge.", "In r²SCAN+rVV10 it is a half-metal too.", "The remaining notes are on the crystal's structure and ground state.", "The crystal's relaxation moved far from the starting structure.", "The magnetic order is undecided, since the lowest states are too close to rank with confidence."]}, "run_times": {"this_property": ["HSE06 single point with band energies, 3 runs (9 atoms, 60 k-points, spin-polarised): from 72 s (bands at 12 k-points) to 98 s (bands at 14 k-points) on 16 vCPUs (Intel Xeon), summing to 4.1 min.", "PBEsol+U single point (9 atoms, 10 k-points, spin-polarised): 6 s on 4 vCPUs (Intel Xeon).", "HSE06 single point (9 atoms, 60 k-points, spin-polarised): 24 s on 16 vCPUs (AMD EPYC).", "Together these used 73 vCPU-minutes."]}}